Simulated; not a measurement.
{"material": "ZrO2 with Gd on 6.25% of the cation sites, Sc on 6.25% of the cation sites and compensating vacancies on 3.12% of the O sites, stress-free", "series": ["ZrO2 with 2 X on cation sites, 2 Sc on cation sites and 2 anion vacancies, in a cell of 32 formula units, stress-free: the element X changes", "Fluorite oxides with 2 Gd on cation sites, 2 Sc on cation sites and 2 anion vacancies, in a cell of 32 formula units, stress-free: the host changes", "ZrO2 with n Gd on cation sites, n Sc on cation sites and n anion vacancies, in a cell of 32 formula units, stress-free: the number n changes"], "method": "Plane-wave PAW DFT in our DFT code, with static nuclei, in a neutral periodic cell of 32 formula units, Zr28Gd2Sc2O62. Structures were searched with the learned potential PET-MAD, which also proposed the steps, and relaxed on r²SCAN+rVV10's forces at the k-point (¼, ¼, ¼). Values in r²SCAN, PBEsol and LDA are each relaxed again in that functional, on its own lattice, and HSE06's are single points on the r²SCAN+rVV10 structures. Energies, gaps and charges are taken on four k-points that include Γ, after a search for lower electronic states, which also tries spin in the main method, and in the others if the gap is narrow. A gap is between the last filled and the first empty level there, a defect's included. The smooth cutoff is centred at 570 eV, or 510 eV in HSE06. The cell's edges are free and its angles held. The polar phase's long axis is a, its polar and spacer layers alternate along b, and its polar axis is c. Space groups are those of the pure oxides. The starting state was tested for a plateau by relaxing its atoms further, towards 0.001 eV/Å, and then its cell if they moved, and any fall of over 0.5 meV per formula unit was kept. The reversed states and any minimum on a route weren't tested so. The cations are in one fixed quasi-random arrangement. The 4f shell of Gd is held in the core. Coordinations are Hoppe's effective ones, with their weighted bond lengths. The dopants' and vacancies' sites aren't searched again in the reversed state, so it can differ in energy. Uniform reversal is a climbing elastic band on which the rows of anions along c are held in step, as is the ions' net shift along a and b. The atoms are otherwise free. A barrier is its top over the starting state. That top wasn't tested for a second unstable direction, so a lower way may lie beside it. The polarisation is half the charge that a reversal moves along c, by Berry phases. Those phases, and the images' and the reversed state's energies, are at (¼, ¼, ¼). The steepest slope is the field along c at which the band's own path would run downhill throughout. Nothing is relaxed in a field, so it only estimates the intrinsic coercive field. Real films switch by nuclei and moving walls, at lower fields. The free path holds no atoms, and its barrier depends on the cell's size. It was searched with PET-MAD, on which its way between the saddles rests. The other methods have only the saddle that is highest in the main one.", "known_errors": ["The checks against measurements give mean differences, for r²SCAN+rVV10 unless another method is named. Our marks were set beforehand. A value's is in brackets, and changes between compositions or stresses have to be within 50% of their size, with 80% going the right way.", "The polarisation by the tetragonal route, against spontaneous ones inferred from Y-doped HfO2 films: 12% off on 3 values (mark 20%). This met our marks.", "That polarisation, against √3 times the remanent one of (111) HfO2 films with Ce, Y or Zr: 2.1 times as large on 5 values (mark 20%); the changes are 46% off; 2 of 2 go the right way. This missed our marks. A remanent value counts only the part of a film that is polar and switches.", "The steepest slope of a uniform reversal's energy against its polarisation, on the route where it's least, against the coercive fields along c of (111) HfO2 films with Ce, Y or Zr: 7.7 times as large on 5 values (mark 50%). This missed our marks. Films switch by nuclei and moving walls.", "Barriers have no measured values. Other dopants weren't checked, nor the effects of vacancies or strain.", "VASP's r²SCAN+rVV10 differs by 4% on 22 barriers (of 74 meV per formula unit on average).", "In undoped crystals, on 24 barriers (of 106 meV per formula unit on average), the differences from the RPA are 5% for r²SCAN+rVV10, 7% for r²SCAN, 5% for PBEsol, 9% for LDA and 12% for HSE06.", "The free path is searched twice, the second time harder, and the lower sound one is kept. ", "Our DFT code warns that the Berry phases' mesh is coarse, but 2×2×4 k-points changed 15 polarisations by 0.3% at most.", "Another quasi-random arrangement of the dopants changed 48 uniform barriers by 11% on average, and 37 meV per formula unit at most."], "doubts": ["Some of these results are doubtful; see the notes after them."], "starting_state": {"r²SCAN+rVV10": {"a_b_c_A": [5.269, 5.078, 5.127], "volume_per_cation_site_A3": 34.29, "by_element": {"Gd": {"coordination": 6.7, "bond_A": 2.315, "bader_charge_e": 2.2}, "Zr": {"coordination": 6.5, "bond_A": 2.14, "bader_charge_e": 2.68}, "Sc": {"coordination": 6.1, "bond_A": 2.125, "bader_charge_e": 2.12}, "O": {"coordination": 3.4, "bond_A": 2.145, "bader_charge_e": -1.35}}, "mean_anion_shifts_from_fluorite_A": {"tetragonal_along_a": 0.319, "polar_along_c": 0.242, "antipolar_along_c": 0.237}}, "gap_eV": {"r²SCAN+rVV10": 3.92, "HSE06": 5.04}}, "uniform_reversal": {"by the tetragonal structure": {"motion": "The threefold oxygens go back through their fluorite sites, and the same layers end polar.", "no_band_to_a_reversed_state": "In r²SCAN+rVV10 the reversed state relaxed to a structure nearer to the tetragonal phase. It ended 0.34 Å rms from the pure tetragonal phase, with 3 atoms over 0.7 Å from its sites, and 20% of the way to the polar phase.", "r²SCAN+rVV10": {"tetragonal_minimum": "a distorted one, in which only 48% of the Hf and Zr that could have eight bonds keep them", "anions'_mean_travel_against_the_cations_A": 0.211, "effective_charge_of_an_anion_over_that_travel_e": -1.97, "images": {"charge_switched_uC_per_cm2": [0.0, 4.5, 9.6, 15.2, 25.2, 33.1, 37.7], "energy_meV_per_formula_unit": [0.0, 6.5, 16.6, 20.2, 10.5, -8.8, -18.5], "largest_force_left_eV_per_A": 0.06}}, "top": {"r²SCAN+rVV10": {"a_b_c_A": [5.211, 5.104, 5.135], "volume_per_cation_site_A3": 34.14, "by_element": {"Gd": {"coordination": 7.1, "bond_A": 2.33, "bader_charge_e": 2.21}, "Zr": {"coordination": 6.4, "bond_A": 2.138, "bader_charge_e": 2.69}, "Sc": {"coordination": 6.0, "bond_A": 2.122, "bader_charge_e": 2.12}, "O": {"coordination": 3.3, "bond_A": 2.148, "bader_charge_e": -1.35}}, "mean_anion_shifts_from_fluorite_A": {"tetragonal_along_a": 0.253, "polar_along_c": 0.146, "antipolar_along_c": 0.128}}, "gap_eV": {"r²SCAN+rVV10": 4.33, "HSE06": 5.46}}}, "with the layers changing roles": {"motion": "The spacer layers turn polar as the polar ones turn into spacers. Halfway is the Pbcn structure, or the tetragonal one where the antipolar shift vanishes.", "barrier_meV_per_formula_unit": {"r²SCAN+rVV10": 19.1, "r²SCAN": 19.7, "PBEsol": 19.8, "HSE06": 19.3}, "polarisation_uC_per_cm2": {"r²SCAN+rVV10": 41.4, "r²SCAN": 39.8, "PBEsol": 41.8}, "steepest_slope_as_a_field_there_and_back_MV_per_cm": {"r²SCAN+rVV10": [5.2, 3.1], "r²SCAN": [4.8, 2.5], "PBEsol": [5.2, 3.1]}, "reversed_state's_energy_meV_per_formula_unit": {"r²SCAN+rVV10": 14.8, "r²SCAN": 14.8, "PBEsol": 16.3}, "antipolar_shift_near_halfway_A": {"r²SCAN+rVV10": 0.03, "r²SCAN": 0.03, "PBEsol": 0.03}, "r²SCAN+rVV10": {"anions'_mean_travel_against_the_cations_A": 0.459, "effective_charge_of_an_anion_over_that_travel_e": -1.99, "images": {"charge_switched_uC_per_cm2": [0.0, 3.8, 7.6, 11.9, 16.4, 21.5, 26.8, 32.4, 38.5, 46.5, 53.1, 59.2, 64.6, 69.5, 74.1, 78.5, 82.7], "energy_meV_per_formula_unit": [0.0, 1.7, 5.2, 8.3, 9.9, 9.8, 7.3, 3.6, 0.2, 0.6, 7.0, 13.3, 17.7, 19.0, 17.9, 15.9, 14.8], "largest_force_left_eV_per_A": 0.07}}, "top": {"r²SCAN+rVV10": {"a_b_c_A": [5.242, 5.104, 5.118], "volume_per_cation_site_A3": 34.24, "by_element": {"Gd": {"coordination": 6.9, "bond_A": 2.326, "bader_charge_e": 2.21}, "Zr": {"coordination": 6.4, "bond_A": 2.138, "bader_charge_e": 2.69}, "Sc": {"coordination": 5.5, "bond_A": 2.093, "bader_charge_e": 2.11}, "O": {"coordination": 3.3, "bond_A": 2.144, "bader_charge_e": -1.35}}, "mean_anion_shifts_from_fluorite_A": {"tetragonal_along_a": 0.284, "polar_along_c": -0.139, "antipolar_along_c": 0.129}}, "gap_eV": {"r²SCAN+rVV10": 4.19, "HSE06": 5.3}}}, "across the cation planes": {"motion": "The threefold oxygens go on through a plane of cations, by the Pbcm structure. That moves charge the opposite way to the other two routes.", "barrier_meV_per_formula_unit": {"r²SCAN+rVV10": 137.0, "r²SCAN": 146.9, "PBEsol": 137.1, "LDA": 136.5, "HSE06": 164.6}, "polarisation_uC_per_cm2": {"r²SCAN+rVV10": 70.0, "r²SCAN": 70.7, "PBEsol": 69.8, "LDA": 71.4}, "steepest_slope_as_a_field_there_and_back_MV_per_cm": {"r²SCAN+rVV10": [16.3, 17.0], "r²SCAN": [17.2, 17.8], "PBEsol": [16.9, 16.9], "LDA": [16.6, 17.1]}, "reversed_state's_energy_meV_per_formula_unit": {"r²SCAN+rVV10": -2.3, "r²SCAN": -1.5, "PBEsol": -2.4, "LDA": -4.0}, "r²SCAN+rVV10": {"anions'_mean_travel_against_the_cations_A": 0.773, "effective_charge_of_an_anion_over_that_travel_e": -2.0, "images": {"charge_switched_uC_per_cm2": [0.0, 8.4, 19.8, 34.2, 52.0, 71.1, 91.3, 108.1, 121.4, 131.5, 139.9], "energy_meV_per_formula_unit": [0.0, 8.7, 45.8, 83.5, 120.2, 136.5, 119.0, 78.2, 30.7, 5.0, -2.3], "largest_force_left_eV_per_A": 0.03}}, "top": {"r²SCAN+rVV10": {"a_b_c_A": [5.305, 5.018, 5.049], "volume_per_cation_site_A3": 33.6, "by_element": {"Gd": {"coordination": 6.4, "bond_A": 2.326, "bader_charge_e": 2.19}, "Zr": {"coordination": 6.1, "bond_A": 2.126, "bader_charge_e": 2.67}, "Sc": {"coordination": 5.4, "bond_A": 2.09, "bader_charge_e": 2.1}, "O": {"coordination": 3.1, "bond_A": 2.12, "bader_charge_e": -1.34}}, "mean_anion_shifts_from_fluorite_A": {"tetragonal_along_a": 0.348, "polar_along_c": 0.622, "antipolar_along_c": 0.624}}, "gap_eV": {"r²SCAN+rVV10": 3.69, "HSE06": 4.75}}}}, "easiest_uniform_route": {"r²SCAN+rVV10": "with the layers changing roles", "r²SCAN": "with the layers changing roles", "PBEsol": "with the layers changing roles", "HSE06": "with the layers changing roles"}, "lowest_free_path_found": {"search": "PET-MAD relaxed 8 paths, towards 2 reversed states. The one that was kept, by its r²SCAN+rVV10 top, began as the route with the layers changing roles, taken as a moving front. It has 2 high summits in PET-MAD, of which r²SCAN+rVV10 refined 1.", "barrier_meV_per_formula_unit": {"r²SCAN+rVV10": 17.0, "r²SCAN": 17.7, "PBEsol": 18.0, "LDA": 16.4, "HSE06": 17.1}, "r²SCAN+rVV10": {"barrier_eV_per_cell": 0.54, "barrier_over_the_lowest_uniform_one": 0.89, "rows_of_oxygen_at_the_top": {"under a fifth of the way": 0, "on their way": 5, "over four fifths of the way": 11}}, "top": {"r²SCAN+rVV10": {"a_b_c_A": [5.243, 5.103, 5.119], "volume_per_cation_site_A3": 34.24, "by_element": {"Gd": {"coordination": 6.9, "bond_A": 2.33, "bader_charge_e": 2.21}, "Zr": {"coordination": 6.4, "bond_A": 2.139, "bader_charge_e": 2.69}, "Sc": {"coordination": 5.7, "bond_A": 2.099, "bader_charge_e": 2.11}, "O": {"coordination": 3.3, "bond_A": 2.145, "bader_charge_e": -1.35}}, "mean_anion_shifts_from_fluorite_A": {"tetragonal_along_a": 0.289, "polar_along_c": -0.156, "antipolar_along_c": 0.148}}, "gap_eV": {"r²SCAN+rVV10": 4.12, "HSE06": 5.23}}}, "changes": {"from": "ZrO2, stress-free", "the barrier to uniform reversal with the layers changing roles, in meV per formula unit": "Not compared, as the two cases' bands pass by different structures halfway.", "the barrier to uniform reversal across the cation planes, in meV per formula unit": {"r²SCAN+rVV10": 7.9, "r²SCAN": 4.5, "PBEsol": 2.3, "LDA": 5.8, "HSE06": 0.8, "methods_agree_on_the_sign": "too close to tell"}, "the barrier on the lowest free path found, in meV per formula unit": {"r²SCAN+rVV10": -25.2, "r²SCAN": -23.1, "PBEsol": -23.6, "LDA": -21.9, "HSE06": -23.8, "methods_agree_on_the_sign": "yes", "note": "The two paths lead to different reversed states, by different routes, which the methods can rank differently. The two paths differ in kind, as only one has its rows in step at its top."}, "the polarisation that reverses across the cation planes, in μC/cm²": {"r²SCAN+rVV10": 3.5, "r²SCAN": 2.9, "PBEsol": 3.6, "LDA": 5.3, "methods_agree_on_the_sign": "yes"}}, "r²SCAN+rVV10_structure_at_the_top_with_the_layers_changing_roles": {"cell_A": [[10.485, 0.0, 0.0], [0.0, 10.209, 0.0], [0.0, 0.0, 10.236]], "fractional_positions": {"Gd": "0.0030 0.0006 0.0225; 0.5034 0.5181 0.5285", "Zr": "0.0118 0.9939 0.5303; 0.9920 0.2587 0.2756; 0.9841 0.2549 0.7763; 0.0068 0.5007 0.0231; 0.0139 0.4952 0.5267; 0.9943 0.7633 0.2733; 0.9934 0.7546 0.7759; 0.2429 0.0045 0.2726; 0.2402 0.0059 0.7817; 0.2616 0.2641 0.0366; 0.2401 0.2454 0.5214; 0.2409 0.4873 0.7812; 0.2610 0.7561 0.0215; 0.2437 0.7347 0.5044; 0.5055 0.9883 0.0193; 0.5239 0.9953 0.5246; 0.5113 0.2369 0.2526; 0.4917 0.2461 0.7733; 0.5082 0.5014 0.0230; 0.4924 0.7612 0.2762; 0.7478 0.0021 0.2765; 0.7385 0.9905 0.7788; 0.7613 0.2615 0.0305; 0.7565 0.2610 0.5280; 0.7392 0.4998 0.2776; 0.7355 0.4903 0.7799; 0.7624 0.7533 0.0240; 0.7659 0.7544 0.5231", "Sc": "0.2308 0.5048 0.2624; 0.4990 0.7512 0.7823", "O": "0.1609 0.1258 0.1364; 0.0934 0.1243 0.3850; 0.1650 0.0969 0.6185; 0.0899 0.1094 0.8554; 0.1056 0.3739 0.1483; 0.1527 0.3790 0.4010; 0.1023 0.3569 0.6487; 0.1417 0.3619 0.9018; 0.1660 0.6121 0.1138; 0.0977 0.6288 0.3834; 0.1772 0.5890 0.6196; 0.0843 0.6003 0.8628; 0.1191 0.8688 0.1559; 0.1445 0.8806 0.3978; 0.1226 0.8570 0.6451; 0.1434 0.8603 0.8944; 0.4087 0.1359 0.1209; 0.3485 0.1727 0.3722; 0.4043 0.0938 0.6477; 0.3319 0.1468 0.8835; 0.3658 0.3846 0.1664; 0.3547 0.3689 0.6350; 0.3941 0.3822 0.8974; 0.4227 0.6518 0.1215; 0.3498 0.6191 0.3770; 0.4035 0.7066 0.6192; 0.3369 0.6323 0.8784; 0.3585 0.8906 0.1445; 0.3906 0.8897 0.4048; 0.3899 0.8887 0.8816; 0.6509 0.1211 0.1350; 0.5931 0.1092 0.3793; 0.6640 0.1146 0.6283; 0.5841 0.1034 0.8746; 0.6126 0.3709 0.1450; 0.6321 0.3688 0.3955; 0.6083 0.3627 0.6551; 0.6399 0.3580 0.9003; 0.6730 0.6034 0.1128; 0.5989 0.6235 0.3621; 0.6726 0.6143 0.6248; 0.5844 0.5990 0.8674; 0.6066 0.8699 0.1501; 0.6500 0.8710 0.4000; 0.6097 0.8713 0.6534; 0.6401 0.8635 0.9041; 0.8996 0.1504 0.1387; 0.8354 0.1484 0.3777; 0.9155 0.1482 0.6206; 0.8350 0.1383 0.8802; 0.8595 0.3962 0.1484; 0.8941 0.3892 0.3989; 0.8574 0.3925 0.6480; 0.8887 0.3824 0.9014; 0.9244 0.6531 0.1181; 0.8432 0.6453 0.3698; 0.9287 0.6520 0.6144; 0.8381 0.6360 0.8726; 0.8527 0.8836 0.1519; 0.8980 0.8921 0.3961; 0.8630 0.8906 0.6451; 0.8835 0.8765 0.8900"}}, "notes_on_the_results": {"doubts": ["Of two searches for the stress-free polar phase, before any neutral vacancy was added, the less distorted cell was kept, which lay 15% of the way to another phase or variant. The other, at 40%, was 6 meV per formula unit lower in r²SCAN+rVV10.", "In LDA, the reversed state of the route with the layers changing roles relaxed to a structure nearer to the cubic phase. It ended 0.24 Å rms from the pure cubic phase, with 1 atom over 0.7 Å from its sites, and 12% of the way to the polar phase."]}, "run_times": ["tighter r²SCAN+rVV10 relaxations of the phases in our DFT code, 12 runs (94 atoms): 65 to 166 s each on 8 vCPUs (AMD EPYC, Intel Xeon).", "one route's r²SCAN+rVV10 relaxations and elastic bands in our DFT code, with starts and steps from PET-MAD, 3 runs (94 atoms): 881 to 1,605 s each on 8 vCPUs (AMD EPYC, Intel Xeon).", "a search for paths with PET-MAD, and its r²SCAN+rVV10 saddles in our DFT code, 2 runs (94 atoms): 634 to 1,390 s each on 16 vCPUs (AMD EPYC, Intel Xeon).", "r²SCAN+rVV10 single points in our DFT code, with a search for lower electronic states and Bader charges (94 atoms): 1,274 s on 8 vCPUs (AMD EPYC).", "the phases, bands and saddle relaxed again in r²SCAN, in our DFT code, with steps from PET-MAD (94 atoms): 2,159 s on 8 vCPUs (Intel Xeon).", "tighter r²SCAN relaxations of the phases in our DFT code (94 atoms): 191 s on 8 vCPUs (AMD EPYC).", "r²SCAN single points in our DFT code, with a search for lower electronic states (94 atoms): 379 s on 8 vCPUs (AMD EPYC).", "the phases, bands and saddle relaxed again in PBEsol, in our DFT code, with steps from PET-MAD (94 atoms): 714 s on 8 vCPUs (AMD EPYC).", "tighter PBEsol relaxations of the phases in our DFT code (94 atoms): 187 s on 8 vCPUs (Intel Xeon).", "PBEsol single points in our DFT code, with a search for lower electronic states (94 atoms): 604 s on 8 vCPUs (Intel Xeon).", "the phases, bands and saddle relaxed again in LDA, in our DFT code, with steps from PET-MAD (94 atoms): 1,121 s on 8 vCPUs (Intel Xeon).", "tighter LDA relaxations of the phases in our DFT code (94 atoms): 183 s on 8 vCPUs (Intel Xeon).", "LDA single points in our DFT code, with a search for lower electronic states (94 atoms): 541 s on 8 vCPUs (Intel Xeon).", "HSE06 single points in our DFT code, with a search for lower electronic states (94 atoms): 5,232 s on 16 vCPUs (Intel Xeon).", "r²SCAN+rVV10 single points in our DFT code, with a search for lower electronic states and Berry phases (94 atoms): 1,810 s on 8 vCPUs (AMD EPYC).", "r²SCAN single points in our DFT code, with a search for lower electronic states and Berry phases (94 atoms): 1,753 s on 8 vCPUs (AMD EPYC).", "PBEsol single points in our DFT code, with a search for lower electronic states and Berry phases (94 atoms): 755 s on 8 vCPUs (AMD EPYC).", "LDA single points in our DFT code, with a search for lower electronic states and Berry phases (94 atoms): 202 s on 8 vCPUs (AMD EPYC).", "r²SCAN+rVV10 single points in our DFT code, with a search for lower electronic states, 2 runs (94 atoms): 219 to 478 s each on 8 vCPUs (AMD EPYC, Intel Xeon)."]}